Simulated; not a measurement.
{"formula": "Sr3B6O11F2", "space_group": "P2_1", "property": "Seebeck coefficient against doping and temperature", "of": {"carriers": "holes"}, "method": {"name": "Boltzmann equation at a constant relaxation time, on r²SCAN's bands with spin–orbit coupling", "program": "The DFT code and BoltzTraP2 26.3.1", "known_error": "In our only tests with gaps over 1 eV in r²SCAN, on three oxides and TiCoSb, whose gaps reach 2.2 eV, it fell short of all 14 measured coefficients, typically by a third. Our checks add no k-points between the lines that a note describes, so a value can occasionally be off by several times what they show, above all where many bands cross near an edge, as in a supercell."}, "notes": ["Each mass is that of one parabolic band with as many holes and the same conductivity or Seebeck coefficient.", "The values without an axis are for grains of all orientations side by side. In so low a symmetry the axes are the conductivity's principal ones, which are found anew at each doping and temperature.", "While one sign of carrier conducts, the coefficient depends on how the relaxation time changes with energy, and not on its length. The second set of values has scattering in proportion to the density of states, which in doped crystals missed measurements by more, nearly always falling short, and sometimes had the wrong sign.", "The highest power factor is sought among the dopings of 10¹⁷ to 10²¹ per cm³ that give the coefficient the carriers' own sign, and leave the Fermi level within 0.5 eV of the gap.", "Doping only moves the Fermi level in the static crystal's bands, which is crude at 10²¹ per cm³. Phonon drag and polarons are left out, and whether the crystal can be so doped or so heated isn't calculated.", "The remaining notes are on the crystal's structure and ground state.", "The gap in r²SCAN is typically 20 to 30% too narrow, by our tests."], "caution": "Some of these results are doubtful; see the notes after them.", "structure": {"cell": {"a": 6.386, "b": 8.251, "c": 9.391, "beta": 101.55}, "sites": [["Sr", "2a", 0.0192, 0, 0.2369], ["Sr", "2a", 0.4354, 0.6391, 0.4683], ["Sr", "2a", 0.4536, 0.1555, 0.9474], ["B", "2a", 0.0094, 0.3154, 0.4439], ["B", "2a", 0.0698, 0.6382, 0.1436], ["B", "2a", 0.1044, 0.8607, 0.9369], ["B", "2a", 0.1078, 0.0988, 0.6272], ["B", "2a", 0.27, 0.3782, 0.2101], ["B", "2a", 0.3289, 0.8543, 0.7334], ["O", "2a", 0.0135, 0.1935, 0.7277], ["O", "2a", 0.0518, 0.4772, 0.4487], ["O", "2a", 0.0779, 0.0367, 0.9571], ["O", "2a", 0.0881, 0.292, 0.1628], ["O", "2a", 0.136, 0.7843, 0.079], ["O", "2a", 0.1622, 0.2111, 0.5148], ["O", "2a", 0.1809, 0.7518, 0.6281], ["O", "2a", 0.2726, 0.5435, 0.2003], ["O", "2a", 0.2959, 0.8265, 0.8785], ["O", "2a", 0.3075, 0.0237, 0.692], ["O", "2a", 0.4518, 0.295, 0.2727], ["F", "2a", 0.3357, 0.4404, 0.9021], ["F", "2a", 0.3722, 0.9209, 0.3884]], "relaxed_in": "r²SCAN", "starting_structure": "a measured one from the Crystallography Open Database"}, "values": {"net_doping_per_cm3": [1e+18, 1e+19, 1e+20, 1e+21], "seebeck_coefficient_microvolt_per_K": {"300 K": [756, 557, 358, 154], "600 K": [771, 572, 373, 166], "900 K": [780, 582, 382, 176]}, "seebeck_coefficient_with_scattering_by_density_of_states_microvolt_per_K": {"300 K": [745, 547, 348, 150], "600 K": [769, 570, 371, 165], "900 K": [781, 582, 383, 178]}, "seebeck_coefficient_by_axis_microvolt_per_K": {"best conducting": {"300 K": [773, 575, 376, 170], "600 K": [779, 580, 381, 173], "900 K": [785, 587, 388, 181]}, "second": {"300 K": [728, 530, 330, 121], "600 K": [750, 552, 352, 144], "900 K": [762, 564, 365, 158]}, "third": {"300 K": [713, 514, 315, 111], "600 K": [747, 549, 350, 143], "900 K": [768, 570, 371, 167]}}, "conductivity_over_relaxation_time_1e18_per_ohm_m_s": {"300 K": [0.00089, 0.0089, 0.088, 0.77], "600 K": [0.0005, 0.0049, 0.049, 0.43], "900 K": [0.00034, 0.0034, 0.034, 0.3]}, "conductivity_over_relaxation_time_by_axis_1e18_per_ohm_m_s": {"best conducting": {"300 K": [0.0017, 0.017, 0.17, 1.6], "600 K": [0.0011, 0.011, 0.11, 0.97], "900 K": [0.00076, 0.0076, 0.075, 0.68]}, "second": {"300 K": [0.00058, 0.0058, 0.057, 0.45], "600 K": [0.00026, 0.0026, 0.026, 0.22], "900 K": [0.00017, 0.0017, 0.016, 0.14]}, "third": {"300 K": [0.00034, 0.0034, 0.033, 0.24], "600 K": [0.00014, 0.0014, 0.014, 0.12], "900 K": [9.1e-05, 0.00091, 0.009, 0.076]}}, "fermi_level_below_the_valence_band_top_eV": {"300 K": [-0.19, -0.13, -0.07, 0.0], "600 K": [-0.41, -0.29, -0.17, -0.05], "900 K": [-0.64, -0.46, -0.29, -0.1]}, "conductivity_mass_in_electron_masses": {"300 K": [32, 32, 32, 37], "600 K": [57, 57, 58, 65], "900 K": [83, 83, 84, 94]}, "seebeck_mass_in_electron_masses": {"300 K": [7.6, 7.6, 7.5, 6.4], "600 K": [4.3, 4.3, 4.2, 3.5], "900 K": [3.1, 3.1, 3.0, 2.6]}, "highest_power_factor_over_relaxation_time_1e10_W_per_m_K2_s": {"300 K": 2.0, "600 K": 1.3, "900 K": 0.96}, "doping_at_that_power_factor_per_cm3": {"300 K": 6e+20, "600 K": 7e+20, "900 K": 7e+20}, "seebeck_coefficient_at_that_power_factor_microvolt_per_K": {"300 K": 200, "600 K": 202, "900 K": 205}, "gap_of_these_bands_eV": 6.08}, "ground_state": {"method": "r²SCAN", "program": "dft", "energy_above_hull_meV_per_atom": 0, "magnetic_order": "none"}, "notes_on_the_results": {"notes": ["The holes are so heavy that they may hop rather than move in bands, which the calculation assumes.", "The bands have a gap of 6.08 eV, against a gap of 6.08 eV without spin–orbit coupling.", "Within 0.3 eV of their top, the valence bands have maxima at Γ (one valley) and at the zone-boundary point k = (0, 0.5, 0.5) (one valley, 0.05 eV lower). Here k is in the reciprocal axes of the conventional cell. Valleys with a barrier of under 15 meV between them count as one. Where two bands cross, the interpolation can make the crossing look like a valley.", "The sums count the calculated bands' states within 1.2 eV of the band edges, with BoltzTraP2's limit on the Fermi function's argument (fd._FD_XMAX) set to 60. For the second set, our script finds the mean squared velocity at each energy in bins of 0.005 meV, on up to eight randomly shifted k-meshes.", "BoltzTraP2 interpolated the bands from 289 k-points that symmetry leaves distinct, and misses further points near the edges by about 1 meV. The crystal's lattice planes lie up to 9.2 Å apart, so each k-point near a band edge was put on a line of 12 across the zone, at right angles to those planes. As a check, the sums were repeated with lines of half as many, and with a Fourier series that is smoother from one line to the next, each time with other random shifts. That changes the given tables of Seebeck coefficients and conductivities by 2% or less, with a coefficient's size taken as at least 86 μV/K and at most 500."]}, "run_times": {"this_property": ["r²SCAN+SOC single point with band energies, 3 runs (44 atoms, 24 k-points): from 34 s (bands at 5 k-points) to 2.6 min (bands at 64 k-points) on 16 vCPUs (AMD EPYC), summing to 4.9 min.", "r²SCAN+SOC single point with band energies, 2 runs (44 atoms, 24 k-points, bands at 109 k-points): 4.1 to 7.5 min each on 16 vCPUs (Intel Xeon).", "BoltzTraP2, band interpolation and Boltzmann transport, 3 runs (44 atoms, 36 bands): from 42 s to 45 s (both of those: 289 irreducible k-points) on 4 vCPUs (AMD EPYC), summing to 2.2 min.", "BoltzTraP2, band interpolation and search for valleys (44 atoms, 36 bands, 77 irreducible k-points): 2 s on 4 vCPUs (Intel Xeon).", "Together these used 4.5 vCPU-hours."]}}